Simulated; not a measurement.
{"formula": "LaHf2F11", "space_group": "Ibam", "property": "orbital make-up of the electronic states", "method": {"name": "r²SCAN, with Löwdin's projections of the states", "program": "our DFT code", "known_error": "In our tests on 61 crystals, our DFT code and VASP agreed within 0.05 eV on a centre and 1 point on a share nine times in ten, but another choice of orbitals often changes a share by 10 to 60% of itself, and typically moves a centre by 0.1 eV, or by 0.3 for an early metal's d and 0.7 for a metal's p."}, "notes": ["Our DFT code projects the states on free atoms' orbitals, made orthogonal by Löwdin's method, and our own script averages over energy, so counts and shares are approximate.", "A shell's centre is the mean energy of the middle 80% of its filled states, over all its element's atoms, and its marks are the means around their 10% and 90% points. Its count includes its share of the bonds, so a formally empty shell has one too.", "What a shell has below the lowest energy that is counted, as in the 2s bands of N, O and F, is left out, so its count can be short.", "Energies are from the valence-band top, and states are counted down to −12 eV. A shell may have gaps between its marks, so its centre is a mean and needn't be a level. Weight in a distant band can pull a mark far out, and the centre too.", "The shares of the highest filled and the lowest empty state are means over any states that are degenerate with them. Those within 0.3 eV can differ, since a flatter band nearby can outweigh that state.", "The rest of the states lies in shells that aren't named, such as most elements' outer s, or in no orbital, as between the atoms. Most metals' empty p shells aren't projected on, so their neighbours' counts and shares take in part of that weight.", "The d shell of La is wide enough to take in part of the neighbours' states, so its weight in the filled states can be too high.", "The f shell of La is empty in the free atom, so its count is mixed in from other states, and its weight in the filled states depends much on the projection.", "r²SCAN puts the empty f levels of La too low, so their share of the lowest empty states can be too high.", "These states are calculated without spin–orbit coupling, which would split Hf 5d.", "The remaining notes are on the crystal's structure and ground state.", "The gap of a halide in r²SCAN is typically 25 to 35% too narrow, by our tests."], "structure": {"cell": {"a": 7.76, "b": 10.089, "c": 11.146}, "sites": [["La", "4a", 0, 0, 0.25], ["Hf", "8j", 0.1314, 0.3196, 0], ["F", "4d", 0.5, 0, 0], ["F", "8j", 0.1314, 0.7196, 0], ["F", "16k", 0.1022, 0.1879, 0.1351], ["F", "16k", 0.238, 0.0768, 0.3732]], "relaxed_in": "r²SCAN", "starting_structure": "a calculated one from the Materials Project"}, "values": {"filled_shells": {"La 5d": {"electrons_per_atom": 0.8, "centre_eV": -2.22, "lower_mark_eV": -3.2, "upper_mark_eV": -0.9}, "La 4f": {"electrons_per_atom": 0.2, "centre_eV": -1.45, "lower_mark_eV": -2.9, "upper_mark_eV": -0.5}, "Hf 5d": {"electrons_per_atom": 1.4, "centre_eV": -2.77, "lower_mark_eV": -3.7, "upper_mark_eV": -1.6}, "F 2p": {"electrons_per_atom": 5.5, "centre_eV": -1.48, "lower_mark_eV": -3.2, "upper_mark_eV": -0.3}}, "shares_within_0.3_eV_of_the_valence_band_top_percent": {"F 2p": 99}, "shares_within_0.3_eV_of_the_conduction_band_bottom_percent": {"La 4f": 94, "Hf 5d": 4, "La 5d": 1, "F 2p": 1, "the rest": 1}, "shares_of_the_highest_filled_state_percent": {"F 2p": 99, "the rest": 1}, "shares_of_the_lowest_empty_state_percent": {"La 4f": 89, "Hf 5d": 10, "the rest": 1}}, "ground_state": {"method": "r²SCAN", "program": "our DFT code", "energy_above_hull_meV_per_atom": 8, "magnetic_order": "none"}, "run_times": {"this_property": ["Our DFT code, r²SCAN single point with density of states (28 atoms, 4×4×4 k-mesh, 9×9×9 k-mesh for the density of states): 79 s on 16 vCPUs (AMD EPYC)."]}}